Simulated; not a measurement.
{"formula": "HoAsO4", "space_group": "I4_1/amd", "property": "point defect", "of": {"defect": "interstitial H"}, "method": {"name": "r²SCAN supercell at one k-point, searched from several starting structures in PBEsol, corrected for its size, and set against HSE06's band edges", "program": "VASP 6.6.1, with our DFT code for the band edges and the permittivity, and pydefect 0.10.1 for the correction"}, "notes": ["Charges from +1 to −1 were calculated, in a supercell of 72 atoms whose images lie 9.9 Å apart. There, at one mean-value k-point, away from Γ, VASP relaxed ten defect structures with PBEsol, and then, with r²SCAN, the best at each charge that the defect held. A relaxation stops, often at its first step in the second functional, once it is predicted to gain under 4 meV more in the first or 8 meV in the second, and that gain is counted. One that runs out of steps may have up to 50 meV left. The size correction (after Kumagai and Oba) uses a static permittivity of 8.8 to 10.1 by axis.", "Aligned by the mean electrostatic potential, HSE06's valence-band top lies 0.82 eV below r²SCAN's, and its conduction-band bottom 0.44 eV above r²SCAN's, whose gap is 4.81 eV with the supercell's settings. The 4f electrons of Ho are held in the core, so any band edge, level or trapping that they would bring is left out. Unless it is said below, a deep level stays put while those edges move, so its depth changes by that edge's shift.", "Only its likeliest places were calculated, so a lower one may have been missed. Only the nearest neighbours are listed, so longer bonds may be left out. HSE06 often makes so wide a gap too narrow, by a few tenths of an eV or, in the widest, by over 2 eV, so levels may lie further from one edge or both than is given, and one just inside the true gap may be missed. The edges' error also passes into the formation energies of charged states, and of those with a shallow or localised carrier.", "The remaining notes are on the crystal's structure and ground state.", "Ho is calculated as trivalent, with its 4f electrons held in the core, so their moment and levels are left out. Its PAW file is pslibrary's, regenerated with an added f projector that was set by agreement with VASP.", "The gap in r²SCAN is usually too narrow, but the 4f levels that are left out, above all Pr's and Tb's, can really lie inside a wide gap, and make the real one narrower still."], "caution": "The crystal's structure or ground state is in some doubt; see the notes after the results.", "structure": {"origin_choice": 2, "cell": {"a": 7.027, "c": 6.264}, "sites": [["Ho", "4a", 0, 0.75, 0.125], ["As", "4b", 0, 0.25, 0.375], ["O", "16h", 0, 0.068, 0.1995]], "relaxed_in": "r²SCAN", "starting_structure": "a calculated one from the Materials Project"}, "values": {"host_band_gap_eV": 6.07, "stable_charges": [1, -1], "transition_levels": [{"charges": "+1/-1", "above_valence_band_eV": 4.11, "below_conduction_band_eV": 1.96}], "formation_energy_with_fermi_level_at_valence_band_top_eV": {"+1": -2.18, "0": 2.13, "-1": 6.04}, "formation_energy_with_fermi_level_in_mid_gap_eV": 0.86, "growth_for_these_energies": {"favours_the_defect": "most", "chemical_potentials_from_elements_at_0_K_eV": {"H": -0.71}, "in_equilibrium_with": ["H₂ gas at 1000 K and 1 bar"]}, "capture_of_a_carrier": {"charge_before": -1, "captures": "hole", "zero_phonon_line_eV": 3.91, "relaxation_energy_eV": 1.42, "mean_phonon_energy_meV": 56, "huang_rhys_factor": 25.5, "classical_barrier_to_nonradiative_capture_eV": 1.09, "emission_peak_if_radiative_eV": 2.49, "emission_width_at_300_K_eV": 0.74}}, "ground_state": {"method": "r²SCAN", "program": "our DFT code", "energy_above_hull_meV_per_atom": 0, "magnetic_order_without_4f_moments": "none"}, "notes_on_the_results": {"notes": ["The level (+1/−1) takes more than one electron at once (negative U), and there the charge 0 lies 0.20 eV higher.", "At a charge of +1, it has 1 O at 1.05 Å. At a charge of −1, it has 1 O at 0.98 Å, and one O atom has moved 0.9 Å towards it.", "At a charge of −1 the defect can capture a hole from the valence-band top, which frees 3.91 eV. The atoms then move, by 3.6 amu^½ Å in mass-weighted distance, and give 1.42 eV to phonons, so the emission peaks at 2.49 eV. Of that relaxation, 0.35 eV is the correction for the cell's size, mostly for the ions' polarisation beyond it. The motion and its forces are only those within the cell. By the forces that set off that motion, the phonons' mean energy is 56 meV, and so the Huang–Rhys factor is 25. That makes the band 0.66 eV wide at half its height in the cold, and 0.74 eV at 300 K. The two states' parabolas cross 1.1 eV up, which is the classical barrier to capture without light. Any error in HSE06's gap passes into these energies. This capture is at the level (0/−1), 3.91 eV above the valence-band top and 2.17 eV below the conduction-band bottom. That isn't among the levels above, since the state at a charge of 0 misses being stable by 0.20 eV where it comes nearest. In that state, with one unpaired electron and 80% of the atoms' spin on one As and two O, it has 1 O at 1.00 Å. Stiff modes rule the phonons' mean energy, so the Huang–Rhys factor is a lower bound. The hole is taken from its band's edge, though by this method it first traps itself in this crystal, by 0.62 eV, which would lower the zero-phonon line by as much. In our tests in GaN, this method's emission peaks were 0.15 to 0.9 eV too low.", "In r²SCAN the lowest state at a charge of −1 came from the proton's own structure, and lies 0.72 eV below the best from the other starting structures. From +1 to that state the H stays bonded to O, and one As–O bond lengthens from 1.79 to 2.36 Å.", "H is bonded at −1 as it is at +1, so it isn't a hydride there, and the two electrons are on the host.", "H₂ is taken as no richer than at 1000 K and 1 bar, and all else is at 0 K. Steam and hydrogen's other gaseous compounds are counted only as solids at 0 K, so in a crystal that hydrogen reduces easily the true formation energy is higher. With the Fermi level less than 2.18 eV above the valence-band top, or less than 0.04 eV below the conduction-band bottom, its energy is below zero, so it would form until it had pushed the Fermi level back.", "The remaining notes are on the crystal's structure and ground state.", "Only estimates put some other structures of this formula higher, so one may still be lower. They rest partly on a stored DFT result in our DFT code's r²SCAN+rVV10, shifted by a fit to the scale of our DFT code's r²SCAN, and partly on a structure that a learned potential relaxed, and DFT didn't."], "on_the_method": {"known_error": "This sort of defect wasn't checked systematically, but donors' levels deeper than 0.1 eV were 0.4 eV from measured ones on average, and anion vacancies' 0.6 eV; formation energies were 0.5 eV off for Schottky and Frenkel pairs, nearly all in halides, and a like calculation of neutral oxygen vacancies was 0.8 eV off."}}, "run_times": {"this_property": ["Our DFT code, r²SCAN single point (12 atoms, 4×4×4 k-mesh): 6 s on 4 vCPUs (AMD EPYC).", "Our DFT code, HSE06 single point with band energies (12 atoms, 32 k-points, bands at 2 k-points): 26 s on 16 vCPUs (AMD EPYC).", "Our DFT code, r²SCAN single point with band energies (12 atoms, 5×5×5 k-mesh, bands at 4 k-points): 6 s on 4 vCPUs (AMD EPYC).", "Our DFT code, r²SCAN DFPT Γ-point phonons, permittivity and Born charges with their ground state (12 atoms, 4×4×4 k-mesh, 4×4×4 k-mesh for the field's response in a reduced basis, 8×8×8 k-mesh for the sum of the electric susceptibility): 3.0 min on 16 vCPUs (AMD EPYC).", "pydefect, finite-size charge corrections, 12 runs: 2 to 3 s each on 4 vCPUs (AMD EPYC), summing to 31 s.", "Its runs, timed or not, include those on the perfect crystal, and any on an element, but not those behind its hull of competing phases."]}}